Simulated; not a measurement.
{"formula": "AgTaS3", "space_group": "Cmcm", "property": "electric field gradients and quadrupole couplings", "method": {"name": "r²SCAN", "program": "dft", "known_error": "In our tests on 74 crystals, 83 quadrupole couplings of various elements lay typically 10% from the measured ones, and within 25% four times in five, though small ones can be far off."}, "notes": ["The gradients are for atoms at rest. Vzz is the tensor's principal value of largest size. A coupling is the size of eQVzz/h, for the isotope's tabulated quadrupole moment Q (Stone, IAEA, INDC(NDS)-0833, 2021). A site's number counts its element's sites in the structure's order.", "Spin–orbit coupling is left out, which can move the gradients at and beside Ta. In our tests it moved some heavy elements' by next to nothing, and Bi's in Bi₂Se₃ by over half.", "The remaining notes are on the crystal's structure and ground state.", "r²SCAN puts Cu's and Ag's filled d levels too high, so such a compound's gap is typically 0.6 to 1.1 eV too narrow, and can close."], "caution": "Some of these results are doubtful; see the notes after them.", "structure": {"cell": {"a": 3.387, "b": 14.135, "c": 7.781}, "sites": [["Ag", "4a", 0, 0, 0], ["Ta", "4c", 0, 0.2627, 0.25], ["S", "4c", 0, 0.8963, 0.25], ["S", "8f", 0, 0.3266, 0.5707]], "relaxed_in": "r²SCAN", "starting_structure": "a measured one from the Crystallography Open Database"}, "values": {"sites": {"Ag": {"Vzz_1e21_V_per_m2": -15.9, "asymmetry": 0.22}, "Ta": {"Vzz_1e21_V_per_m2": 8.39, "asymmetry": 0.57, "isotope": "181Ta", "quadrupole_coupling_size_MHz": 643, "highest_NQR_line_MHz": 133}, "S1": {"Vzz_1e21_V_per_m2": 4.53, "asymmetry": 0.66, "Vzz_axis": "along b", "isotope": "33S", "quadrupole_coupling_size_MHz": 7.6, "highest_NQR_line_MHz": 4.07}, "S2": {"Vzz_1e21_V_per_m2": 2.41, "asymmetry": 0.25, "Vzz_axis": "at 43° to its shortest bond (to Ta)", "isotope": "33S", "quadrupole_coupling_size_MHz": 4.05, "highest_NQR_line_MHz": 2.05}}}, "ground_state": {"method": "r²SCAN", "program": "dft", "energy_above_hull_meV_per_atom": 0, "magnetic_order": "none"}, "notes_on_the_results": {"notes": ["By Löwdin's projections, S1's p orbital along the axis of Vzz holds 1.52 electrons, and the two across it 1.58 each on average; S2's p orbital along the axis of Vzz holds 1.45 electrons, and the two across it 1.53 each on average. These counts move charge from anions to cations, so they compare only between sites with like neighbours, and to about 0.03 electron. So small an imbalance says little about the gradient.", "At Ag and Ta, a coarser mesh of k-points may change the gradient by up to a quarter, or by 0.04 × 10²¹ V/m² where it is small."]}, "run_times": {"this_property": ["r²SCAN single point with electric field gradients, 2 runs (10 atoms): 15 s (1,120 k-points) and 20 s (2,160 k-points) on 16 vCPUs.", "r²SCAN single point (10 atoms, 540 k-points): 30 s on 4 vCPUs (Intel Xeon).", "Together these used 11 vCPU-minutes."]}}